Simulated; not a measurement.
{"material": "amorphous Al₉₄Mg₆ oxynitride with 50% N", "nominal_atomic_percent": {"Al": 43.2, "Mg": 2.76, "N": 27.02, "O": 27.02}, "how_its_cells_were_made": "The learned potential PET-MAD-S 1.6 cooled 6 melts of about 99 atoms (starting temperature 3300 to 3900 K) at 73 to 250 K/ps, with its pressure corrected to DFT's, to 45% of their starting temperature, and then to 300 K in a few ps. VASP, in r²SCAN+rVV10 without spin, then relaxed each glass's atoms and volume at 0 K. Springs kept the hot anions from pairing. So fast a quench leaves more disorder than a real glass has, and the composition may really crystallise or unmix.", "cell": "Number 5 of 6. One cell's values scatter about the glass's.", "atoms_in_the_cell": {"Al": 43, "Mg": 3, "N": 27, "O": 27}, "structure": {"method": "A learned potential's quench, last relaxed in r²SCAN+rVV10 by our DFT code.", "cubic_cell_side_angstrom": 10.356, "positions_angstrom": {"Al": [[7.63, 2.95, 4.73], [9.38, 2.13, 1.92], [0.5, 7.57, 2.88], [4.83, 5.57, 7.58], [4.3, 4.37, 9.91], [5.13, 8.3, 2.99], [6.6, 2.26, 1.9], [8.06, 7.6, 3.19], [1.15, 1.12, 10.17], [5.06, 6.33, 4.65], [9.25, 5.48, 1.0], [9.43, 6.71, 8.23], [6.45, 7.45, 7.63], [4.12, 8.17, 9.88], [2.17, 1.59, 3.2], [1.24, 6.96, 0.02], [3.36, 6.23, 2.0], [6.18, 5.4, 1.89], [9.51, 9.49, 0.99], [3.47, 10.28, 7.77], [8.65, 9.34, 8.33], [2.57, 4.52, 7.19], [9.21, 1.18, 6.41], [9.77, 4.84, 3.39], [0.14, 4.05, 9.04], [5.96, 10.31, 8.4], [2.04, 2.4, 8.14], [4.52, 0.53, 3.43], [4.54, 2.16, 5.85], [7.64, 0.13, 3.6], [7.82, 5.91, 5.61], [0.97, 9.76, 7.22], [3.02, 7.44, 7.55], [2.31, 5.67, 4.54], [9.89, 7.6, 5.81], [8.46, 1.75, 9.57], [2.57, 8.77, 4.83], [1.45, 3.88, 1.14], [6.35, 10.0, 5.87], [4.12, 3.54, 3.15], [4.19, 1.0, 0.29], [2.46, 9.29, 1.72], [10.17, 4.22, 6.12]], "Mg": [[5.44, 2.58, 8.22], [7.5, 4.79, 9.28], [0.04, 10.15, 4.07]], "N": [[5.92, 9.8, 3.97], [4.77, 7.31, 8.33], [10.06, 3.93, 1.81], [9.82, 0.92, 0.48], [6.29, 6.84, 3.09], [7.01, 9.15, 7.44], [0.73, 8.27, 4.6], [9.45, 5.86, 6.55], [1.4, 2.96, 9.9], [9.42, 6.47, 2.58], [3.94, 8.09, 1.46], [1.81, 0.61, 8.43], [10.2, 5.86, 9.72], [0.85, 8.44, 1.24], [2.78, 10.07, 3.41], [5.0, 0.57, 6.82], [3.57, 2.96, 7.16], [3.91, 5.23, 3.68], [7.87, 1.91, 3.2], [2.62, 9.03, 6.69], [3.82, 2.05, 4.17], [6.07, 6.12, 6.2], [4.47, 9.97, 9.42], [10.03, 8.38, 7.52], [0.96, 3.75, 7.41], [8.73, 9.31, 2.73], [2.94, 6.04, 6.28]], "O": [[4.1, 7.85, 4.43], [7.95, 0.36, 5.41], [7.78, 2.47, 0.71], [6.16, 2.88, 5.66], [9.1, 0.72, 8.1], [2.62, 3.1, 2.22], [5.71, 4.46, 8.71], [8.59, 8.88, 9.99], [1.97, 6.65, 3.11], [2.54, 0.55, 0.88], [2.39, 7.72, 9.27], [0.43, 1.47, 3.1], [3.3, 5.13, 8.69], [6.78, 1.36, 8.97], [8.19, 4.64, 4.33], [5.2, 1.06, 1.79], [0.34, 0.44, 5.91], [7.52, 5.33, 0.79], [9.06, 2.83, 5.86], [8.87, 3.42, 8.93], [8.27, 7.54, 4.98], [4.37, 2.62, 10.03], [7.7, 6.58, 8.49], [5.78, 3.71, 2.45], [2.09, 5.57, 0.87], [4.67, 5.44, 0.91], [0.74, 4.67, 4.6]]}}, "density": {"method": "The volume that VASP's r²SCAN+rVV10 gave after the learned potential's quench.", "known_error": "It was 4% from the measured density (root mean square) in 45 oxide glasses and dense films.", "g_per_cm3": 3.05}, "thermal_conductivity": {"method": "Calculated by the harmonic theory of Allen and Feldman, in r²SCAN+rVV10 without spin, by our plane-wave PAW DFT code. That relaxed the cell's atoms again at its volume, to 0.003 eV/Å, and found its force constants by perturbation theory, at 500 eV and Γ. They were interpolated to 4×4×4 wavevectors, with the long-ranged forces of the Born charges. A mode's diffusivity sums its couplings to the others by the heat flux, and we gave that sum's delta function a Gaussian's standard deviation of 1.6 meV, which is four spacings of the lower half of the modes. The modes have Bose–Einstein statistics, and the structure is frozen at every temperature. Anharmonicity, the long free paths of sound waves, any electrons' heat and a film's interfaces are left out.", "known_error": "It usually reads low, and it failed its check on films. For about 55 bulk oxide glasses at room temperature, it gave a median 0.8 of the measured value, and 0.65 to 1.1 for eight in ten. About a quarter of those were measured as diffusivities, which we multiplied by our own heat capacities. For 19 oxide and nitride films the median was 0.8 too, but that range was 0.5 to 1.6, and it predicted the changes between one laboratory's films no better than assuming none. In–Zn and In–Ga–Zn oxides read 0.45 to 0.75, and no oxide of Hf or Zr could be checked. Other temperatures are nearly unchecked, and the cold values can be much lower still, as Si₃N₄'s was at 100 K.", "cautions": ["Some of these results are doubtful; see the notes after them."], "at_300_k_w_per_m_k": 1.54, "along_x_y_and_z_at_300_k_w_per_m_k": [1.58, 1.54, 1.49], "by_temperature_w_per_m_k": {"100 K": 0.573, "150 K": 0.925, "200 K": 1.19, "250 K": 1.39, "300 K": 1.54, "400 K": 1.72, "500 K": 1.82, "600 K": 1.89}, "notes_on_the_results": {"cautions": ["In this cell, halving or doubling the Gaussian changes the value at 100 K by 18%."]}}, "dielectric_response": {"method": "Perturbation theory in r²SCAN+rVV10 by our DFT code, on a shifted 2×2×2 mesh, with the ions' part from the harmonic modes at Γ. One soft mode can dominate that part in a cell.", "known_error": "These weren't themselves checked against measurements. In 356 oxide cells both constants were a median 2% above those of a method in VASP, whose static constant erred by about 25% against measured oxides. That one was 1.6 to 1.8 times too high for five of nine films with much La or Zr, and only 0.4 to 0.6 of the four highest measured constants, those of Nb₂O₅, SrTa₂O₆, LaLuO₃ and a bismuth borate.", "electronic_dielectric_constant": 3.53, "static_dielectric_constant": 8.61, "mean_born_charges_e": {"Al": 2.61, "Mg": 2.05, "N": -2.34, "O": -2.04}}, "notes_on_the_results": {"remarks": ["1 of the 6 melts showed Bragg peaks at first, and ended amorphous only when cooled again, faster."]}, "run_times": ["r²SCAN+rVV10 relaxation, perturbation theory with a field and Allen–Feldman sums in our DFT code (100 atoms): 340 s on 16 vCPUs (AMD EPYC)."]}